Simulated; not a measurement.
{"formula": "Ba2Cu(AsO4)2", "space_group": "C2/m", "property": "band gap", "method": {"name": "HSE06, without phonons or spin–orbit coupling", "program": "dft", "known_error": "In our tests on nine magnetic oxides of copper, HSE06's gap was always wider than the measured one, by 1.4 eV on average."}, "notes": ["Whether the gap is direct is judged in the zone of the magnetic cell, which is twice as large as the crystal's primitive cell and folds its bands.", "Excitations within a partly filled d shell can absorb light far below this gap.", "The remaining notes are on the crystal's structure and ground state.", "r²SCAN can choose the wrong magnetic order, or give one to a crystal that really has none."], "structure": {"cell": {"a": 12.417, "b": 5.323, "c": 7.095, "beta": 106.93}, "sites": [["Ba", "4i", 0.3266, 0, 0.283], ["Cu", "2a", 0, 0, 0], ["As", "4i", 0.3667, 0, 0.7978], ["O", "4i", 0.2337, 0, 0.6473], ["O", "4i", 0.4567, 0, 0.6641], ["O", "8j", 0.1212, 0.2443, 0.0507]], "relaxed_in": "r²SCAN", "starting_structure": "a calculated one, made by putting other elements into a structure from the Materials Project or the Crystallography Open Database and relaxing it with the learned potential PET-OMat"}, "values": {"band_gap_eV": 4.19, "gap_type": "indirect", "least_direct_gap_eV": 4.27, "sizes_of_the_largest_moments_within_atomic_spheres_μB": {"Cu": 0.75}}, "ground_state": {"method": "r²SCAN", "program": "dft", "energy_above_hull_meV_per_atom": 5, "band_gap_eV": 1.88, "magnetic_order": "antiferromagnetic"}, "run_times": {"this_property": ["HSE06 single point with band energies (26 atoms, 18 k-points, bands at 6 k-points, spin-polarised): 68 s on 16 vCPUs (AMD EPYC)."]}}